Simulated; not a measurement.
{"formula": "MgTi2O5", "space_group": "Cmcm", "property": "a structure, formation energy and energy above competing phases from up to four learned potentials", "method": {"name": "a look by learned potentials, starting from the crystal as relaxed in r²SCAN", "program": "UPET 0.3.1; MACE 0.3.16; ASE 3.30", "run_in": "the learned potential PET-MAD", "as_run": ["Learned potentials relaxed the crystal again, with its symmetry kept, so the structure and all values here come from their relaxations and not from DFT's. They give no moments and no gap. This is PET-MAD's structure."], "in_general": "Up to four learned potentials, and not DFT, relax the crystal, its elements and its likeliest competing phases: PET-MAD 1.6 and PET-OMATPES, which learned r²SCAN, and PET-OMat and MACE-MPA-0, which learned PBE. The first that suits it gives the values. None has dispersion or tells magnetic orders apart. For nine in ten dense, nonmagnetic crystals, volume was within 1% of r²SCAN's, and energy above competing phases within 25 meV per atom. ASE relaxes each structure, and our own scripts compare their energies. A gas is taken as a solid, with a fixed correction to r²SCAN's gas in the potentials that learned that functional.", "caveats": ["Real samples have Mg and Ti partly exchanged. This is the fully ordered structure."]}, "notes": ["potential | learned from | space group | volume (Å³ per atom) | formation energy (eV per atom) | height above the lowest mixture (meV per atom) | height above the formula's lowest other listed structure (meV per atom)", "Fixed settings of the potentials' relaxations of a crystal and its competing phases, unless a run says otherwise: BFGS moves the atoms and the cell together, in steps of up to 0.15 Å, until the forces are under 0.003 eV/Å or ten energies in a row lie within 0.04 meV per atom. It stops after 300 steps, or fewer in a cell of over 20 atoms, and has then settled only if its energy moved by under 2 meV per atom in the last fifth of those steps."], "structure": {"cell": {"a": 3.728, "b": 9.724, "c": 10.015}, "sites": [["Mg", "4c", 0, 0.196, 0.25], ["Ti", "8f", 0, 0.1328, 0.5672], ["O", "4c", 0, 0.7833, 0.25], ["O", "8f", 0, 0.0465, 0.113], ["O", "8f", 0, 0.3137, 0.0623]], "relaxed_in": "r²SCAN", "starting_structure": "a calculated one from the Materials Project"}, "values": {"volume_in_a_learned_potential_at_its_own_relaxed_structure_in_Å³_per_atom": 11.38, "formation_energy_in_a_learned_potential_at_its_own_relaxed_structures_in_eV_per_atom": -3.283, "energy_above_competing_phases_in_a_learned_potential_at_its_own_relaxed_structures_in_meV_per_atom": 6}, "notes_on_the_results": {"notes": ["Learned potentials relaxed the crystal again, with its symmetry kept, so the structure and all values here come from their relaxations and not from DFT's. They give no moments and no gap. This is PET-MAD's structure.", "Relaxed MgTi₂O₅: space group Cmcm, 16 atoms in the primitive cell, 11.38 Å³ per atom, 3.65 g/cm³", "{\"group\": \"Cmcm\", \"cell\": {\"a\": 3.726, \"b\": 9.732, \"c\": 10.043}, \"sites\": [[\"Mg\", \"4c\", 0, 0.1948, 0.25], [\"Ti\", \"8f\", 0, 0.1329, 0.5674], [\"O\", \"4c\", 0, 0.7821, 0.25], [\"O\", \"8f\", 0, 0.0465, 0.1125], [\"O\", \"8f\", 0, 0.3133, 0.0621]]}", "Neighbours: Mg has 6 O (2 at 2.00, 2 at 2.05 and 2 at 2.21 Å). Ti has 6 O at 1.80 to 2.18 Å [TiO₆ octahedron, uneven bonds, angles 76 to 106°]. O1 has 2 Ti at 2.01 Å and 2 Mg at 2.05 Å. O2 has 2 Ti at 1.80 and 1.99 Å and 1 Mg at 2.00 Å. O3 has 3 Ti (2 at 1.94 and 1 at 2.18 Å, the nearest two 148° apart) and 1 Mg at 2.21 Å. The shortest Ti–Ti distance is 2.92 Å, Mg–Ti 3.11 Å and Mg–Mg 3.73 Å.", "PET-MAD | r²SCAN | Cmcm | 11.38 | −3.283 | 6 | 2", "PET-OMATPES | r²SCAN | Cmcm | 11.39 | −3.241 | 4 | −1", "PET-OMat | PBE | Cmcm | 11.69 | −2.989 | −7 | 0", "MACE-MPA-0 | PBE | Cmcm | 11.71 | −2.937 | −6 | 1", "Each potential's energies are on its own scale. It relaxed the elements too, and the listed phases that were likeliest to compete: 9 compounds of other formulas and 2 other structures of this formula. In PET-MAD the energy above these competing phases is 6 meV per atom, which is the height above the mixture. The crystal lies within 5 meV per atom of the lowest other listed structure in that potential, which counts as a tie.", "In PET-MAD and PET-OMATPES, the lowest mixture is 62% MgTiO₃ (from the Materials Project, space group R-3) and 38% TiO₂ (from the Materials Project, space group I4_1/amd), by atoms. In PET-OMat and MACE-MPA-0, it is 62% MgTiO₃ (from the Materials Project, space group R-3) and 38% TiO₂ (from the Materials Project, space group C2/m), by atoms. In each potential, the formula's lowest other listed structure is MgTi₂O₅ (from the Materials Project, space group P2_1).", "Relaxing the crystal took 12 steps in PET-MAD, 11 steps in PET-OMATPES (from PET-MAD's result), 14 steps in PET-OMat and 14 steps in MACE-MPA-0."]}, "run_times": {"this_calculation": ["The learned potentials MACE-MPA-0, PET-MAD, PET-OMat and PET-OMATPES, relaxation in each, 17 runs: from 25 s (2 atoms) to 93 s (96 atoms) on 4 vCPUs, summing to 10 min."]}}